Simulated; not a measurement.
{"formula": "LiNbO3", "space_group": "R3c", "property": "point defect", "of": {"defect": "interstitial Nb"}, "method": {"name": "HSE06 supercell at one k-point, with the atoms relaxed from where r²SCAN left them after a search in PBEsol, and corrected for its size, with r²SCAN's changes of energy in a larger supercell of 190 atoms", "program": "VASP 6.6.1, with our DFT code for the band gap and the permittivities, and pydefect 0.10.1 for the correction", "known_error": "This sort of defect wasn't checked systematically, but donors' levels deeper than 0.1 eV were 0.3 eV from measured ones on average, and anion vacancies' 0.5 eV; those tests had no larger supercell and no relaxation in the hybrid."}, "notes": ["Charges from +5 to −1 were calculated, in a supercell of 80 atoms whose images lie 10.3 Å apart. There, at one mean-value k-point, away from Γ, VASP relaxed 23 defect structures with PBEsol, and then, with r²SCAN, the best at each charge that the defect held. A relaxation stops, often at its first step in the second functional, once it is predicted to gain under 4 meV more in the first or 8 meV in the second, and that gain is counted. One that runs out of steps may have up to 50 meV left. The size correction (after Kumagai and Oba) uses a static permittivity of 24 to 39 by axis.", "The remaining notes are on the crystal's structure and ground state.", "In a wide-gap oxide of Ti, V, Nb, Ta, Mo or W, the gap in r²SCAN is typically 0 to 15% below the measured edge of absorption, by our tests."], "caution": "Some of these results are doubtful; see the notes after them.", "values": {"host_band_gap_eV": 5.12, "stable_charges": [5, 4, 3, 1, -1], "further_charges_may_be_stable": true, "transition_levels": [{"charges": "+5/+4", "above_valence_band_eV": 3.58, "below_conduction_band_eV": 1.54}, {"charges": "+4/+3", "above_valence_band_eV": 3.74, "below_conduction_band_eV": 1.39}, {"charges": "+3/+1", "above_valence_band_eV": 4.24, "below_conduction_band_eV": 0.89}, {"charges": "+1/-1", "above_valence_band_eV": 4.26, "below_conduction_band_eV": 0.87}], "capture_of_a_carrier": {"charge_before": 4, "captures": "hole", "zero_phonon_line_eV": 3.58, "relaxation_energy_eV": 0.99, "mean_phonon_energy_meV": 75, "huang_rhys_factor": 13.2, "classical_barrier_to_nonradiative_capture_eV": 1.7, "emission_peak_if_radiative_eV": 2.59, "emission_width_at_300_K_eV": 0.68}}, "structure": {"cell": {"a": 5.137, "c": 13.885}, "sites": [["Li", "6a", 0, 0, 0], ["Nb", "6a", 0, 0, 0.2178], ["O", "18b", 0.0448, 0.3436, 0.2808]], "relaxed_in": "r²SCAN", "starting_structure": "a measured one from the Crystallography Open Database"}, "ground_state": {"method": "r²SCAN", "program": "our DFT code", "energy_above_hull_meV_per_atom": 0, "magnetic_order": "none"}, "notes_on_the_results": {"notes": ["VASP then relaxed the perfect cell and seven of the defect's structures in HSE06, on the same lattice. The perfect cell's atoms moved by up to 0.03 Å, which gained 0.18 eV, and the defect's structures were given the same moves beforehand. The valence-band top is the perfect cell's highest level, moved by r²SCAN's step from its k-point to the true top. The gap of 5.12 eV is HSE06's by our DFT code on r²SCAN's structure, plus the 0.09 eV by which relaxing widened it at the cell's k-point.", "With r²SCAN, VASP also relaxed the states that are stable or nearly so in a larger supercell, of 190 atoms whose images lie 13.7 Å apart, and corrected them likewise. That changed their energies by +0.34 eV at +5, +0.22 eV at +4, +0.07 eV at +3, +0.08 eV at +2, +0.06 eV at +1, +0.06 eV at 0 and +0.04 eV at −1. HSE06 wasn't run in that cell, and its energies at those charges are given the same changes. A still larger cell might move a level by up to as much again, either way.", "As the Fermi level rises through the gap, the defect's charge goes from +5 to +4, then +3, then +1, then −1. (+5/+4) lies 3.58 eV above the valence-band top and 1.54 eV below the conduction-band bottom. (+4/+3) lies 3.74 eV above the valence-band top and 1.39 eV below the conduction-band bottom. (+3/+1) lies 4.24 eV above the valence-band top and 0.89 eV below the conduction-band bottom. It takes more than one electron at once (negative U), and there the charge +2 lies 0.11 eV higher. (+1/−1) lies 4.26 eV above the valence-band top and 0.87 eV below the conduction-band bottom. It takes more than one electron at once, but there the charge 0 lies 0.05 eV higher, so near that a negative U isn't shown.", "Counting from the valence-band top, the study from r²SCAN's energies, in HSE06's gap of 5.03 eV on r²SCAN's structure, has (+5/+4) at 3.72 eV; (+4/+3) at 3.78 eV; (+3/−1) at 4.20 eV.", "At a charge of +3, it has 6 O at 1.96 to 2.22 Å, and one Li atom has moved 3.0 Å away from it. At a charge of +4, with one unpaired electron and 76% of the atoms' spin on one Nb, it has 6 O at 1.93 to 2.16 Å, and one Li atom has moved 3.1 Å away from it. At a charge of +1, it has 6 O at 2.03 to 2.19 Å and 1 Li at 2.44 Å. At a charge of +5, it has 6 O at 1.92 to 2.13 Å, and one Li atom has moved 3.1 Å away from it. At a charge of −1, it has 6 O at 2.16 Å, 1 Li at 2.43 Å and 1 Nb at 2.53 Å.", "The defect's own relaxation in HSE06 gained 0.10 eV at +5, 0.07 eV at +4, 0.05 eV at +3, 0.09 eV at +2, 0.13 eV at +1, 0.08 eV at 0 and 0.07 eV at −1.", "At a charge of +4 the defect can capture a hole from the valence-band top, which frees 3.58 eV. The atoms then move, by 1.8 amu^½ Å in mass-weighted distance, and give 0.99 eV to phonons, so the emission peaks at 2.59 eV. Of that relaxation, 0.38 eV is the correction for the cell's size, mostly for the ions' polarisation beyond it. The motion and its forces are only those within the cell. By the forces that set off that motion, the phonons' mean energy is 75 meV, and so the Huang–Rhys factor is 13. That makes the band 0.64 eV wide at half its height in the cold, and 0.68 eV at 300 K. The two states' parabolas cross 1.7 eV up, which is the classical barrier to capture without light. Any error in HSE06's gap passes into these energies. Stiff modes rule the phonons' mean energy, so the Huang–Rhys factor is a lower bound. In our one test, HSE06 put the emission of C in GaN 0.6 eV too low.", "Where Nb has a partly filled d or f shell, its levels are less sure, since its starting structures and spins are r²SCAN's, and a hybrid too can misplace such a shell. At a charge of +5 the correction for the cell's size is 2.0 eV. It takes the charge as a point, and hasn't been tested here at so high a charge, so what rests on that state is less sure than usual.", "Each charge's spin was chosen in PBEsol, at a k-point that splits degenerate levels, so a higher one may be the true one. Only its likeliest places were calculated, so a lower one may have been missed. At a charge of +3, +4 and +5 it has pushed one Li so far that it may have taken that atom's site, and left that atom as the interstitial. The two may then cost less apart. Only the nearest neighbours are listed, so longer bonds may be left out.", "The charge +4 is stable by only 0.08 eV, which is within this method's error, so it may not be stable at all. In such a compound of Nb, HSE06's gap may be too wide as well as too narrow, and the levels' depths err with it."]}, "run_times": {"this_property": ["Our DFT code, r²SCAN single point (10 atoms, 108 k-points): 6 s on 4 vCPUs (AMD EPYC).", "Our DFT code, HSE06 single point with band energies (10 atoms, 4×4×4 k-mesh, bands at 5 k-points): 23 s on 16 vCPUs (AMD EPYC).", "Our DFT code, r²SCAN single point with band energies (10 atoms, 6×6×6 k-mesh, bands at 4 k-points): 8 s on 4 vCPUs (AMD EPYC).", "Our DFT code, r²SCAN DFPT Γ-point phonons, permittivity and Born charges with their ground state (10 atoms, 108 k-points, 108-point k-mesh for the density and further k-points of its own for the field's response): 26 s on 4 vCPUs (AMD EPYC 9R45).", "pydefect, finite-size charge corrections, 41 runs: 2 to 4 s each on 4 vCPUs, summing to 1.7 min.", "Its runs, timed or not, include those on the perfect crystal, and the semilocal search for the defect's structures."]}}